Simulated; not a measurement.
{"formula": "Co2VGa", "space_group": "Fm-3m", "property": "relaxed structure and ground state", "method": {"name": "PBE", "program": "VASP 6.6.1", "in_general": "The crystal is relaxed with density functional theory in VASP, a plane-wave PAW code, using PBE, a GGA functional, with spin. DFT starts from a learned potential's guess (PET-MAD or PET-OMat) where that lies near the starting structure, and from the starting structure too where the guess goes far. A few collinear magnetic orders are tried wherever a moment survives, and the relaxation keeps the starting symmetry unless such an order lowers it. All this is at 0 K, for perfectly ordered crystals, without zero-point energy, spin–orbit coupling, a Hubbard U or long-range dispersion forces. VASP gives the energies, forces and stresses, and our own optimiser moves the atoms and the cell, with the stress corrected for the finite cutoff."}, "values": {"volume_Å3_per_atom": 11.97, "density_g_per_cm3": 8.27, "formation_energy_eV_per_atom": -0.305, "band_gap_eV": 0.0, "magnetic_order": "ferromagnetic", "net_spin_moment_μB_per_formula_unit": 2.0, "largest_atomic_spin_moment_μB": 0.94}, "structure": {"cell": {"a": 5.764}, "sites": [["Co", "8c", 0.25, 0.25, 0.25], ["V", "4a", 0, 0, 0], ["Ga", "4b", 0.5, 0.5, 0.5]], "relaxed_in": "PBE", "starting_structure": "a measured one from the Crystallography Open Database", "before_relaxation": {"space_group": "Fm-3m", "cell": {"a": 5.782}, "sites": [["Co", "8c", 0.25, 0.25, 0.25], ["V", "4a", 0, 0, 0], ["Ga", "4b", 0.5, 0.5, 0.5]]}}, "measured": ["Measured at an unlisted temperature: a = 5.782 Å (Dopovidi Akademii Nauk Ukrains'koi RSR, page 1329, 1962; COD 1524871). The relaxed volume is 0.9% smaller."], "notes_on_the_results": {"notes": ["Relaxed Co₂VGa: space group Fm-3m, 4 atoms in the primitive cell, 11.97 Å³ per atom, 8.27 g/cm³", "Neighbours: Co has 4 V at 2.50 Å, 4 Ga at 2.50 Å and 6 Co at 2.88 Å. V has 8 Co at 2.50 Å and 6 Ga at 2.88 Å. Ga has 8 Co at 2.50 Å and 6 V at 2.88 Å.", "Formation energy: −0.305 eV per atom, from ferromagnetic hcp Co (space group P6_3/mmc), bcc V (space group Im-3m) and α-Ga (space group Cmce).", "Magnetism: ferromagnetic, with a net moment of 2.00 μB per formula unit (μ₀M = 0.487 T). The moments within atomic spheres, whose radii are about 0.4 of each atom's shortest bond and so grow with it, are Co 0.94, V 0.19 μB.", "This is the lowest state found from eight collinear starts. On the structure relaxed from parallel spins, rougher runs with fewer k-points give the states these energies in meV per Co, by the share of Co–Co pairs that are opposed: parallel, 0; 1/6 at 2.88 Å, +47; 2/3 at 2.88 Å, +77; half at 2.88 Å, +77. With each relaxed and with the full k-points, the best other state of short period lies 75 meV per Co higher. An order that turns over less often, as with two layers up and two down, or unevenly, as with one spin in four, lies closer to parallel spins, at +47 meV per Co in the rougher runs, but isn't counted as the best other state. The list leaves out further states, from +80 up.", "Band gap (PBE): none, so it is a metal. The density of states at the Fermi level, averaged over about 0.1 eV, is 0.41 per eV per atom. Its spin polarisation is 99%, in favour of the majority spin. It is on the verge of being a half-metal, and isn't counted as one: the minority spin has a gap of 0.20 eV, with the Fermi level within 0.05 eV of its upper edge."]}, "run_times": {"this_calculation": ["VASP, PBE single point, 9 runs: from 15 s (4 atoms, 8×8×8 k-mesh, light settings) to 2.3 min (8 atoms, 490 k-points, spin-polarised) on 16 vCPUs, summing to 7.8 min.", "VASP, PBE single point (16 atoms, 128 k-points, spin-polarised, light settings): 2.8 min on 32 vCPUs (AMD EPYC).", "The learned potential PET-OMat, finite-difference Hessian to precondition DFT's relaxation, 7 runs: from 9 s to 15 s (both of those: 8 atoms) on 4 vCPUs (AMD EPYC), summing to 80 s.", "VASP, PBE relaxation, 7 runs: from 31 s (4 atoms, 432 k-points, spin-polarised, 2 steps) to 12 min (8 atoms, 192 k-points, spin-polarised, 9 steps) on 16 vCPUs (AMD EPYC), summing to 25 min.", "VASP, PBE single point with band energies (4 atoms, 13×13×13 k-mesh, bands at 113 k-points, spin-polarised): 99 s on 16 vCPUs (AMD EPYC).", "Together these used 11 vCPU-hours."]}}